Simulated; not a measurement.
{"formula": "Mn2SiO4", "space_group": "Pnma", "property": "the elastic constants, and the bulk, shear and Young's moduli, in a hybrid", "method": {"name": "small strains in a hybrid, starting from the crystal as relaxed in PBE0", "program": "dft", "run_in": "PBE0", "as_run": ["The DFT code strained the relaxed crystal in PBE0. Its stresses aren't corrected for its coarse k-mesh, since r²SCAN may not hold this insulator's state."], "in_general": "The crystal is strained slightly along each independent direction, in the hybrid that relaxed it and its own magnetic order. Each cell's atoms are relaxed on a coarse k-mesh, and r²SCAN's change of stress on a fine one corrects for that, except in a magnetic or correlated insulator, or where a strain nearly closes r²SCAN's gap. The moduli are Hill's means at 0 K. The DFT code relaxes the crystal and each strained cell's atoms, and gives the stresses. Our own scripts combine them and fit the constants."}, "notes": ["The DFT code strained the relaxed crystal in PBE0. Its stresses aren't corrected for its coarse k-mesh, since r²SCAN may not hold this insulator's state."], "structure": {"cell": {"a": 10.602, "b": 6.262, "c": 4.893}, "sites": [["Mn", "4a", 0, 0, 0], ["Mn", "4c", 0.2188, 0.25, 0.4871], ["Si", "4c", 0.4037, 0.25, 0.9267], ["O", "4c", 0.0466, 0.25, 0.711], ["O", "4c", 0.4064, 0.25, 0.2576], ["O", "8d", 0.1634, 0.5413, 0.2867]], "relaxed_in": "PBE0", "starting_structure": "a measured one from the Crystallography Open Database"}, "values": {"bulk_modulus_in_GPa": 127, "shear_modulus_in_GPa": 52, "Young's_modulus_in_GPa": 137}, "notes_on_the_results": {"notes": ["Elastic constants in GPa (atoms relaxed under strains of about 1%, x along a and y in the plane of a and b): C₁₁ = 164, C₁₂ = 90.3, C₁₃ = 83.2, C₂₂ = 210, C₂₃ = 93.0, C₃₃ = 253, C₄₄ = 51.4, C₅₅ = 52.8, C₆₆ = 40.0.", "A polycrystal, by Hill's mean: bulk modulus 127 GPa, shear modulus 51.7 GPa, Young's modulus 137 GPa, Poisson's ratio 0.32."]}, "run_times": {"this_calculation": ["PBE0 relaxation in a fixed cell for the elastic constants, 7 runs (28 atoms, 18 k-points, spin-polarised): from 3.1 min (1 step) to 31 min (7 steps) on 16 vCPUs, summing to 1.8 h."]}}